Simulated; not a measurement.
{"formula": "EuAuSb", "space_group": "P6_3/mmc", "property": "a calculation that gave no result", "of": "relaxed structure and ground state", "method": {"name": "BEEF-vdW", "program": "VASP 6.6.1", "in_general": "The crystal is relaxed with density functional theory in VASP, a plane-wave PAW code, using BEEF-vdW, a nonlocal van der Waals functional that was trained on molecules, solids and surfaces, with spin. DFT starts from a learned potential's guess (PET-MAD or PET-OMat) where that lies near the starting structure, and from the starting structure too where the guess goes far. A few collinear magnetic orders are tried wherever a moment survives, and the relaxation keeps the starting symmetry unless such an order lowers it. All this is at 0 K, for perfectly ordered crystals, without zero-point energy, spin–orbit coupling or a Hubbard U. VASP gives the energies, forces and stresses, and our own optimiser moves the atoms and the cell, with the stress corrected for the finite cutoff."}, "notes": ["Its times may leave out other runs that it had begun."], "structure": {"relaxed_in": null, "starting_structure": "a measured one from the Crystallography Open Database", "before_relaxation": {"space_group": "P6_3/mmc", "cell": {"a": 4.669, "c": 8.486}, "sites": [["Eu", "2a", 0, 0, 0], ["Au", "2c", "1/3", "2/3", 0.25], ["Sb", "2d", "1/3", "2/3", 0.75]]}}, "notes_on_the_results": {"notes": ["The electrons did not reach self-consistency."]}, "run_times": {"this_calculation": ["VASP, BEEF-vdW single point, 12 runs (spin-polarised): from 80 s (6 atoms, 196 k-points, light settings) to 32 min (12 atoms, 192 k-points) on 16 vCPUs, summing to 2.2 h.", "The learned potential PET-OMat, finite-difference Hessian to precondition DFT's relaxation, 2 runs (6 atoms): 6 to 10 s each on 4 vCPUs.", "VASP, BEEF-vdW relaxation, 2 runs (6 atoms, spin-polarised): 9.3 min (196 k-points, 4 steps) and 10 min (320 k-points, 3 steps) on 16 vCPUs.", "VASP, BEEF-vdW single point with band energies, with its SCF unconverged, 2 runs (6 atoms, 384 k-points, spin-polarised): 36 min to 1.8 h each on 16 vCPUs (AMD EPYC).", "VASP, check of an input that wasn't run, unfinished: 2 s on 16 vCPUs (AMD EPYC).", "Together these used 78 vCPU-hours."]}}